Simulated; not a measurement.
{"property": "how strain changes a hop's barrier", "host": "anatase TiO2", "formula": "TiO2", "defect": "an interstitial K", "symbol": "K_i", "method": "Plane-wave PAW DFT, in a supercell of 162 sites with one k-point away from Γ, Gaussian smearing of 0.01 eV and no symmetry, at 0 K and without vibrations, dispersion or spin–orbit coupling. The starts are the lowest form and the highest saddle of the lowest path for long-range travel that a search with elastic bands had found in r²SCAN, without strain and with an older build. r²SCAN relaxed the atoms to 0.005 eV/Å without strain, and to 0.01 at each strain of the series. The saddle, to twice those forces, came from a minimum-mode search that tested its curvature and order once but not its ends, and was mostly followed by relaxations across that mode and our own Newton steps along it. HSE06 and PBEsol each moved the atoms again, without strain. Each method has its own lattice and elastic constants, and its cutoff's middle is 570 eV in r²SCAN, 510 eV in HSE06 and 510 eV in PBEsol. Each relaxed cell was searched for lower electronic states. A strained one starts from the unstrained structure and magnetic order, so another form may come lower under strain. Dipoles come from the stress less the perfect supercell's, averaged over the defect's own symmetry. Charged formation energies have Kumagai and Oba's correction, with r²SCAN's static permittivity and its slope in the strain. Their dipoles take the band edge's own slope, in place of the program's estimated offset. A barrier is a plain difference of energies.", "known_error": "This kind missed its check against measurements. The main methods missed five measured migration volumes, all small, by 93% of their mean size on average. Only one was in a host with a gap, germanium, where r²SCAN has the right sign but over twice the size. No saddle's anisotropy was checked. A migration volume can depend on the supercell's size, mostly in oxides and Ge. In r²SCAN a larger supercell changed 13 of 77 migration volumes by over 10% and 0.5 Å³, with a median of 19% among those. Ten of them were among the 32 in oxides, and two among the five in Ge.", "definitions": "Strain and stress are positive in tension. The conventional cell's a lies along x and its b in the plane of x and y, and tensors are listed as xx, yy, zz, yz, xz and xy. The elastic dipole is minus the formation energy's slope in the strain, with the atoms' chemical potentials fixed. The relaxation volume is that energy's slope in the pressure, where 1 Å³ is 6.24 meV/GPa. It's the crystal's change of volume at a fixed number of sites. An atom's listed neighbours are only its nearest, and may leave out bonds that are over about a tenth longer. A charged defect's values depend on where its electrons go, and have the Fermi level tied to the valence band's top unless they name the conduction band. Where a strain splits either edge, dipoles and slopes take its mean. The barrier is the saddle's energy over the lowest form's, which needn't lie beside it, and leaves out the defect's formation. The migration dipole is the saddle's less the mean over the lowest form's orientations, and a positive migration volume means that pressure raises the barrier. Under biaxial strain the crystal is a film on the named plane with a free face, and under uniaxial stress a bar along the named direction with free sides, both by linear elasticity. Slopes are for the printed orientation under each equivalent plane or direction. The series takes at each sign the one that lowers the energy most, as if the defect could turn, and does so for the form and the saddle separately, so it gives the easiest copy of this hop, which needn't be enough for long-range travel. The barrier's slopes hold only while a strain splits the lowest form's orientations by less than kT.", "notes": ["This host's static permittivity grows quickly under tension, and its inverse is extrapolated linearly, so charged states' values there are less sure.", "This charge needn't be the stable one at a given Fermi level.", "At a biaxial strain of +2% in r²SCAN, the lowest form may have changed its form, as an atom moved 0.73 Å and its energy is 36 meV lower than the stresses account for.", "The series has no value for the saddle at a biaxial strain of -2% and a biaxial strain of -1%, since its run didn't finish."], "host_crystal": {"space_group": "I4_1/amd", "a_b_c_Å": {"r²SCAN": [3.777, 3.777, 9.581], "HSE06": [3.759, 3.759, 9.586], "PBEsol": [3.77, 3.77, 9.553]}, "volume_per_atom_Å3": {"r²SCAN": 11.39, "HSE06": 11.29, "PBEsol": 11.31}, "bulk_modulus_GPa": {"r²SCAN": 189, "HSE06": 201, "PBEsol": 181}, "elastic_constants_in_r²SCAN_GPa": {"C11": 363, "C12": 159, "C13": 152, "C33": 209, "C44": 51, "C66": 65}, "band_gap_eV": {"r²SCAN": 2.52, "HSE06": 3.71, "PBEsol": 2.1}, "gap_under_pressure_meV_per_GPa": {"r²SCAN": -3.4, "HSE06": -1.3, "PBEsol": -7.5}}, "lowest_form": {"charge": 1, "net_spin_μB": 0, "structure_in_r²SCAN": {"point_group_within_0.1_Å": "mm2", "in_words": "One K lies between the sites, with 5 O at 2.27 to 2.35 Å, 2 Ti at 2.73 to 2.74 Å, 4 O at 2.78 to 2.81 Å and 4 Ti at 2.92 Å. The host's other largest moves are O by 0.44 Å and O by 0.43 Å.", "nearest_atoms_Å": ["K 0.00 0.00 0.00", "O 0.00 0.03 2.27", "O -2.22 0.01 -0.67", "O 2.23 0.02 -0.65", "O 0.00 -1.96 -1.29", "O 0.01 1.98 -1.28", "Ti -2.03 0.01 1.83", "Ti 2.04 0.02 1.82", "O -1.84 -1.75 1.14", "O 1.85 -1.75 1.15", "O -1.83 1.79 1.14", "O 1.84 1.80 1.13", "Ti -2.05 -1.86 -0.91", "Ti -2.04 1.90 -0.89", "Ti 2.06 -1.86 -0.90", "Ti 2.03 1.90 -0.90"]}, "Bader_charges_and_volumes_in_r²SCAN": "K +0.74 e and 12.5 Å³; the perfect host's O -1.19 e and 13.6 Å³; the perfect host's Ti +2.37 e and 6.9 Å³", "elastic_dipole_eV": {"r²SCAN": [30.4, 3.9, 22.4, 0.0, 0.0, 0.0], "HSE06": [32.2, 4.4, 23.2, 0.0, 0.0, 0.0], "PBEsol": [28.2, 3.7, 20.2, 0.0, 0.0, 0.0]}, "relaxation_volume_Å3": {"r²SCAN": 17.4, "HSE06": 17.0, "PBEsol": 16.8}, "relaxation_volume_with_the_Fermi_level_at_the_conduction_band_Å3": {"r²SCAN": 16.9, "HSE06": 16.8, "PBEsol": 15.6}}, "saddle": {"charge": 1, "net_spin_μB": 0, "structure_in_r²SCAN": {"point_group_within_0.1_Å": "2/m", "in_words": "One K lies between the sites, with 2 O at 2.22 Å, 4 O at 2.40 Å and 4 Ti at 2.71 Å. The host's other largest moves are O by 0.38 Å and O by 0.38 Å.", "nearest_atoms_Å": ["K 0.00 0.00 0.00", "O 0.00 1.26 -1.82", "O 0.00 -1.26 1.82", "O -2.06 0.90 0.84", "O 2.06 -0.90 -0.84", "O 2.06 0.90 0.83", "O -2.06 -0.90 -0.83", "Ti 2.13 -1.01 1.34", "Ti -2.12 -1.01 1.35", "Ti 2.12 1.01 -1.35", "Ti -2.13 1.01 -1.34"]}, "Bader_charges_and_volumes_in_r²SCAN": "K +0.74 e and 12.7 Å³", "elastic_dipole_eV": {"r²SCAN": [37.6, 9.0, 23.9, -1.1, 0.0, 0.0], "HSE06": [39.6, 9.8, 24.8, -1.2, 0.0, 0.0], "PBEsol": [35.2, 8.8, 22.0, -0.8, 0.0, 0.0]}, "relaxation_volume_Å3": {"r²SCAN": 20.1, "HSE06": 19.7, "PBEsol": 19.5}, "relaxation_volume_with_the_Fermi_level_at_the_conduction_band_Å3": {"r²SCAN": 19.5, "HSE06": 19.5, "PBEsol": 18.3}}, "hop": {"largest_moves_between_its_ends": "K by (0.0, 1.9, 0.8) Å", "barrier_eV": {"r²SCAN": 0.8, "HSE06": 0.78, "PBEsol": 0.77}, "migration_dipole_eV": {"r²SCAN": [20.5, -8.1, 1.5, -1.1, 0.0, 0.0], "HSE06": [21.3, -8.5, 1.6, -1.2, 0.0, 0.0], "PBEsol": [19.2, -7.1, 1.8, -0.8, 0.0, 0.0]}, "migration_volume_Å3": {"r²SCAN": 2.6, "HSE06": 2.8, "PBEsol": 2.7}, "slopes_of_the_barrier": {"meV_per_%_of_biaxial_strain": {"(0 0 1)": {"r²SCAN": -101, "HSE06": -106, "PBEsol": -94}}, "meV_per_%_of_strain_under_uniaxial_stress": {"[1 0 0]": {"r²SCAN": -211, "HSE06": -221, "PBEsol": -193}, "[0 1 0]": {"r²SCAN": 129, "HSE06": 137, "PBEsol": 116}}}, "classical_rates_with_an_assumed_prefactor_of_1e13_per_s": {"at_400_°C": {"log10_of_hops_per_s": {"r²SCAN": 7.0, "HSE06": 7.2, "PBEsol": 7.2}, "factor_at_1_GPa_of_pressure": {"r²SCAN": 0.75, "HSE06": 0.74, "PBEsol": 0.75}, "range_of_the_methods_in_decades": 0.3}}}, "agreement_of_the_methods": "Each of the defect's volumes and slopes has 3 methods. Of the 8 that aren't close to zero, they agree on every sign, and their range is a median 7% of the largest size.", "series_in_r²SCAN": {"hydrostatic_pressure": {"volume_change_%": [-1.5, 0.0, 1.5], "pressure_GPa": [2.9, 0.0, -2.78], "lowest_form": {"mean_distance_from_K_to_its_5_nearest_O_Å": [2.306, 2.321, 2.339]}, "saddle": {"mean_distance_from_K_to_its_6_nearest_O_Å": [2.332, 2.341, 2.351]}, "barrier_eV": [0.857, 0.804, 0.763]}, "biaxial_strain_on_(0 0 1)": {"strain_%": [-2.0, -1.0, 0.0, 1.0, 2.0], "stress_GPa": [-5.89, -2.97, 0.0, 3.04, 6.17], "volume_change_per_unit_strain": 0.54, "lowest_form": {"mean_distance_from_K_to_its_5_nearest_O_Å": [2.364, 2.344, 2.321, 2.311, 2.364]}, "saddle": {"mean_distance_from_K_to_its_6_nearest_O_Å": [null, null, 2.341, 2.344, 2.35]}, "barrier_eV": [null, null, 0.804, 0.749, 0.832]}, "uniaxial_stress_along_[1 0 0]_unless_another_is_named": {"strain_%": [-1.0, 0.0, 1.0], "stress_GPa": [-2.46, 0.0, 2.42], "volume_change_per_unit_strain": 0.22, "lowest_form": {"direction": ["[0 1 0]", null, "[1 0 0]"], "mean_distance_from_K_to_its_5_nearest_O_Å": [2.334, 2.321, 2.316]}, "saddle": {"direction": ["[0 1 0]", null, "[1 0 0]"], "mean_distance_from_K_to_its_6_nearest_O_Å": [2.346, 2.341, 2.346]}, "barrier_eV": [0.835, 0.804, 0.755]}}, "run_times": ["r²SCAN relaxation and search for lower states of the perfect supercell, in the DFT code (162 atoms): 199 s on 8 vCPUs (AMD EPYC).", "r²SCAN relaxation and search for lower states, in the DFT code, 2 runs (163 atoms): 420 to 476 s each on 8 vCPUs (AMD EPYC 9755, Intel Xeon).", "r²SCAN relaxations and searches for lower states under strain of the perfect supercell, in the DFT code, 4 runs (162 atoms): 384 to 749 s each on 8 vCPUs (AMD EPYC).", "r²SCAN relaxations and searches for lower states under strain, in the DFT code (163 atoms): 5,821 s on 8 vCPUs (Intel Xeon).", "r²SCAN saddle search and search for lower states, in the DFT code (163 atoms): 2,140 s on 8 vCPUs (Intel Xeon).", "r²SCAN saddle searches and searches for lower states under strain, in the DFT code (163 atoms): 4,507 s on 8 vCPUs (AMD EPYC 9755).", "HSE06 relaxation and search for lower states of the perfect supercell, in the DFT code (162 atoms): 39 s on one H200.", "HSE06 relaxation and search for lower states, in the DFT code (163 atoms): 58 s on one H100.", "HSE06 saddle search and search for lower states, in the DFT code (163 atoms): 39 s on one H100.", "PBEsol relaxation and search for lower states of the perfect supercell, in the DFT code (162 atoms): 100 s on 8 vCPUs (AMD EPYC).", "PBEsol relaxation and search for lower states, in the DFT code (163 atoms): 210 s on 8 vCPUs (Intel Xeon).", "PBEsol saddle search and search for lower states, in the DFT code (163 atoms): 182 s on 8 vCPUs (AMD EPYC 9755)."]}